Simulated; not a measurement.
{"formula": "Sr3P2", "space_group": "P-3m1", "property": "relaxed structure and formation energy", "method": {"name": "r²SCAN+rVV10", "program": "dft"}, "notes": ["A learned potential took the relaxation's first steps, and DFT finished it. No distortion of lower symmetry was looked for, except any that an order of spins or orbitals brings, so the crystal may be unstable against one.", "The hull is built from a list of measured and predicted phases of these elements, in the same method. Most of those were relaxed by a learned potential and then loosely by DFT, which in a few left the potential's cell as it was.", "A label such as Sr1 counts that element's sites, in the structure's order.", "The formation energy is relative to fcc Sr (ferromagnetic in r²SCAN+rVV10, unlike the real metal; the moments lower that metal by about 8 meV per Sr atom) and black P (measured enthalpies usually start from red P or else from white P, which lies higher)."], "caution": "Some of these results are doubtful; see the notes after them.", "structure": {"cell": {"a": 5.093, "c": 6.757}, "sites": [["Sr", "1a", 0, 0, 0], ["Sr", "2d", "1/3", "2/3", 0.3177], ["P", "2d", "1/3", "2/3", 0.7804]], "relaxed_in": "r²SCAN+rVV10", "before_relaxation": {"source": "a calculated one from the Alexandria database", "space_group": "P-3m1", "cell": {"a": 5.004, "c": 7.341}, "sites": [["Sr", "1a", 0, 0, 0], ["Sr", "2d", "1/3", "2/3", 0.3349], ["P", "2d", "1/3", "2/3", 0.7725]]}}, "values": {"formation_energy_eV_per_atom": -1.259, "energy_above_hull_meV_per_atom": 12, "cohesive_energy_eV_per_atom": 3.84, "band_gap_eV": 1.0, "gap_is_direct": false, "least_direct_gap_eV": 1.61, "density_g_per_cm3": 3.55, "volume_Å3_per_atom": 30.35, "magnetic_order": "none", "dimensions_of_bonding": 3, "is_polar": false, "nearest_neighbours_Å": {"Sr–P": 3.01}, "neighbours": {"Sr1": "6 P at 3.29 Å [SrP₆ octahedron, angles 79 to 101°]", "Sr2": "5 P (3 at 3.01, 1 at 3.13 and 1 at 3.63 Å) and 3 Sr at 3.64 Å [distorted SrP₅ trigonal bipyramid]", "P": "8 Sr at 3.01 to 3.63 Å"}, "lowest_mixture_of_other_formulas": [{"formula": "Sr5P3", "space_group": "P6_3/mcm", "share_of_atoms": 0.64, "formation_energy_eV_per_atom": -1.217, "structure_is_by_analogy": true}, {"formula": "Sr5P4", "space_group": "Cmce", "share_of_atoms": 0.36, "formation_energy_eV_per_atom": -1.302, "structure_is_by_analogy": true}], "energy_above_that_mixture_meV_per_atom": -12}, "measured": ["Measured on Sr3P2 (phase not stated): density 2.68 g/cm³.", "Measured on Sr3P2 (phase not stated): formation enthalpy -152 kcal/mol (298 K)."], "notes_on_the_results": {"notes": ["Through its 6 P, Sr1 shares faces with 6 Sr, edges with 6 Sr, and corners with 12 Sr (Sr–P–Sr 117 to 166°). Through its 5 P, Sr2 shares faces with 3 Sr, edges with 6 Sr, and corners with 14 Sr (Sr–P–Sr 115 to 180°).", "The crystal lies 12 meV per atom above another structure of this formula, one from the Materials Project in space group I-42d. That structure has a formation energy of −1.271 eV per atom and 30.0 Å³ per atom, and is listed with 40 atoms in its primitive cell. On its own mesh of k-points, that structure's gap is 0.3 eV in r²SCAN+rVV10 (a full calculation, which looks between those k-points, may find it up to 1 eV narrower, or closed).", "No moments survive from a start with parallel spins.", "The band gap is indirect, from Γ to K. The least direct gap lies at K.", "At its size, the gap in r²SCAN+rVV10 is typically 20 to 40% too narrow, by our tests, and can be under half the real one."], "on_the_method": {"known_error": "On compounds with a large volume per atom in our tests, it missed measured formation enthalpies by 0.06 eV per atom and volumes by 1.7% on average. Its competing phases and elements may have used any of our builds. Put on one zero, their energies agreed within 0.13 meV per atom in nine of ten, but about one magnetic run in fifty ended in another state."}}, "run_times": {"relaxation_and_ground_state": ["The learned potential PET-MAD, first guess at the structure, which DFT may not use (5 atoms): 11 s on 4 vCPUs (AMD EPYC).", "r²SCAN+rVV10 single point, 2 runs (5 atoms): 8 s (72 k-points, spin-polarised) and 8 s (288 k-points) on 4 vCPUs (AMD EPYC).", "r²SCAN+rVV10 relaxation, 2 runs (5 atoms, 72 k-points): 6 s (2 steps) and 10 s (6 steps) on 4 vCPUs (AMD EPYC).", "r²SCAN+rVV10 single point with band energies, 3 runs (5 atoms, 72 k-points): from 7 s (bands at 17 k-points) to 10 s (bands at 61 k-points) on 4 vCPUs (AMD EPYC), summing to 24 s.", "Together these used 4.5 vCPU-minutes."]}}